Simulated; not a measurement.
{"formula": "Na4LiCo3O8", "space_group": "C2/m", "property": "refractive index and optical absorption", "method": {"name": "r²SCAN+U by independent particles, moved to HSE06's gap, without excitons, local fields, phonons or spin–orbit coupling", "program": "dft", "known_error": "We have no test on magnets, and in our tests on 54 other crystals with direct gaps over 1.2 eV, it missed the refractive index measured below the gap by 3% on average."}, "notes": ["In a magnet one shift for all transitions is crude, and those within an ion's own shell, which colour many such crystals, are missing.", "The onsets share the error of HSE06's gap. In our tests on 44 magnetic insulators of 3d metals, HSE06 missed the measured gap, mostly an edge of absorption, by 0.7 eV on average, and was usually too wide.", "The remaining notes are on the crystal's structure and ground state.", "In our tests on oxides, the gap in r²SCAN with a U missed measured ones by 0.5 eV on average, and was about as often too wide as too narrow.", "r²SCAN+U can choose the wrong magnetic order, or give one to a crystal that really has none.", "With a U, an order of the d orbitals can distort a crystal far more than it really does."], "values": {"refractive_index_at_long_wavelengths": 2.34, "electronic_permittivity": 5.47, "refractive_index_at_589_nm": 2.6, "refractive_index_at_589_nm_by_polarisation": {"at 18° from c": 2.23, "along b": 2.67, "at 15° from a": 2.86}, "birefringence_at_long_wavelengths": 0.408, "birefringence_at_589_nm": 0.629, "abbe_number": null, "onset_of_direct_absorption_at_1_per_μm_eV": 2.37, "onset_above_band_gap_eV": 0.03, "onset_of_direct_absorption_at_10_per_μm_eV": 2.83, "direct_absorption_at_589_nm_per_μm": 0, "efficiency_of_an_ideal_solar_cell_0.5_μm_thick_by_direct_absorption_percent": 14.7}, "structure": {"cell": {"a": 9.979, "b": 5.791, "c": 6.171, "beta": 122.91}, "sites": [["Na", "2a", 0, 0, 0], ["Na", "2b", 0, 0.5, 0], ["Na", "4e", 0.25, 0.25, 0], ["Li", "2c", 0, 0, 0.5], ["Co", "2d", 0, 0.5, 0.5], ["Co", "4f", 0.25, 0.25, 0.5], ["O", "4i", 0.2408, 0, 0.6899], ["O", "4i", 0.268, 0, 0.3061], ["O", "8j", 0.0272, 0.2625, 0.3078]], "relaxed_in": "r²SCAN+U (U = 2.3 eV on Co)", "starting_structure": "a guess, made by putting other elements into another crystal's structure, and relaxing or resizing it with learned potentials"}, "ground_state": {"method": "r²SCAN+U", "program": "dft", "energy_above_hull_meV_per_atom": 22, "magnetic_order": "antiferromagnetic"}, "notes_on_the_results": {"notes": ["Every transition is moved up by 1.12 eV, which makes the least direct gap 2.36 eV, as in HSE06. The band gap in HSE06 is 2.34 eV, and without phonons nothing is absorbed between the two. The calculated cell, of 32 atoms, is nearly 8 copies of a smaller one, whose bands it folds together, so the least direct gap here may be an indirect gap of that smaller cell.", "The transition across r²SCAN+U's least direct gap is forbidden or nearly so: its Kane energy 2|p|²/m is under 0.01 eV. The first transition at that point whose mean Kane energy is 1 eV or more lies 2.99 eV higher.", "Some polarisation reaches 1 per μm at 2.36 eV, and at 2.60 eV all of them do, a spread of 0.24 eV. The first polarisation lies along b and the last at 23° from c, 90° apart.", "Up to 9 eV, the mean ε₂, smoothed by 0.1 eV, has peaks of 3.9 at 3.0 eV and 6.8 at 5.2 eV.", "The mean index rises by 0.3500 from 656 to 486 nm, for an Abbe number of 4.6, which doesn't count, since the crystal absorbs at or near those wavelengths.", "Sunlight (AM1.5G) offers 8.3 mA/cm² above the band gap of 2.34 eV, of which a film 500 nm thick on a mirror, with no reflection at its front, absorbs 7.8. With only the radiative loss of a perfect absorber with that gap, a film's efficiency would be 14.7%.", "The remaining notes are on the crystal's structure and ground state.", "The crystal's structure is within 0.1 Å of space group R-3m.", "The crystal's relaxation began in space group R-3m with 16 atoms in the primitive cell, and didn't keep that symmetry."]}, "run_times": {"this_property": ["HSE06 single point with band energies (32 atoms, 24 k-points, bands at 6 k-points, spin-polarised): 4.1 min on 16 vCPUs (Intel Xeon).", "r²SCAN+U single point with independent-particle optics (32 atoms, 144 k-points, 72-point k-mesh for the optics, 243 bands, k·p interpolation between the k-points, spin-polarised): 77 s on 16 vCPUs (AMD EPYC).", "r²SCAN+U single point with independent-particle optics, with its SCF unconverged, 2 runs (32 atoms, 144 k-points, 1 k-point for the optics, 69 empty bands, spin-polarised): 8.0 to 16 min each on 16 vCPUs (Intel Xeon).", "r²SCAN+U single point with independent-particle optics (32 atoms, 144 k-points, 1 k-point for the optics, 69 empty bands, spin-polarised): 12 min on 32 vCPUs (Intel Xeon).", "Together these used 14 vCPU-hours."]}}